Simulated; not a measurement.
{"formula": "W7Mo4Cr", "space_group": "P1", "property": "magnetic ground state among collinear orders", "method": {"name": "r²SCAN", "program": "dft", "known_error": "On metals of V to Ni other than oxides and halides in our tests, it told rightly whether a magnet has a net moment or is an antiferromagnet in 82 of 96, made strong magnets' net moments 14% too large on average, and gave moments to 13 of 22 that have no magnetic order. Its competing phases and elements may have used any of our builds. Put on one zero, their energies agreed within 0.13 meV per atom in nine of ten, but about one magnetic run in fifty ended in another state."}, "notes": ["The moments are spins alone, and a site's is that within a sphere whose radius is about 0.4 of its atom's shortest bond.", "A label such as W1 counts that element's sites, in the structure's order.", "The values with spin–orbit coupling rest on a further run, with no atom moved and the spins started along c. All the others leave it out.", "r²SCAN puts the magnetic metals Cr, Fe and Co too low in energy beside many of their compounds, so one that has been made can seem unstable, most of all where that element is among its competing phases.", "Plain r²SCAN's moments in the antiferromagnetic metals that we tested were about right where the measured ones are large, but 1 to 2 μB too high where those are about 2 μB or less. Plain r²SCAN also gives moments, small or large, to many metals that have no magnetic order."], "caution": "Some of these results are doubtful; see the notes after them.", "values": {"magnetic_order": "antiferromagnetic", "kind_of_order_is_decided_in_this_method": true, "net_moment_μB_per_formula_unit": 0.0, "site_moments_μB": {"W1": [0.16, -0.16], "W2": [0.15, -0.15], "W3": [0.06, -0.06], "W4": [0.06, -0.06], "W5": [0.13, -0.13], "W6": [0.07, -0.07], "W7": [0.14, -0.14], "Mo1": [0.08, -0.08], "Mo2": [0.08, -0.08], "Mo3": [0.18, -0.18], "Mo4": [0.19, -0.19], "Cr": [1.69, -1.69]}, "with_spin_orbit": {"sizes_of_spin_moments_μB": {"W": 0.11, "Mo": {"from": 0.08, "to": 0.18}, "Cr": 1.64}}, "without_it_on_the_same_k_points": {"sizes_of_spin_moments_μB": {"W": 0.11, "Mo": {"from": 0.08, "to": 0.19}, "Cr": 1.64}}, "list_of_orders": [{"order": "the ground state's order (spins opposed in all of the Cr–Cr pairs at 2.73 Å, none at 7.69 Å and all at 9.28 Å)", "energy_meV_per_magnetic_atom": -37}, {"order": "spins opposed in all of the Cr–Cr pairs at 2.73 Å, none at 7.69 Å and none at 9.28 Å (1.2 μB on Cr)", "energy_meV_per_magnetic_atom": -25}, {"order": "spins opposed in all of the Cr–Cr pairs at 2.73 Å, all at 7.69 Å and none at 9.28 Å (1.2 μB on Cr)", "energy_meV_per_magnetic_atom": -23}, {"order": "spins opposed in all of the Cr–Cr pairs at 2.73 Å, all at 7.69 Å and all at 9.28 Å (1.1 μB on Cr)", "energy_meV_per_magnetic_atom": -21}, {"order": "no moments", "energy_meV_per_magnetic_atom": 0}]}, "structure": {"cell": {"a": 2.726, "b": 7.707, "c": 9.298, "alpha": 106.05, "beta": 95.62, "gamma": 89.99}, "sites": [["W", "1a", 0, 0, 0], ["W", "1a", 0.0839, 0.5781, 0.2472], ["W", "1a", 0.1715, 0.1644, 0.5002], ["W", "1a", 0.2547, 0.7473, 0.751], ["W", "1a", 0.7487, 0.2481, 0.2469], ["W", "1a", 0.8323, 0.8308, 0.5002], ["W", "1a", 0.9153, 0.4132, 0.7536], ["Mo", "1a", 0.4181, 0.9138, 0.2495], ["Mo", "1a", 0.5003, 0.4971, 0.5002], ["Mo", "1a", 0.5875, 0.0835, 0.7531], ["Mo", "1a", 0.6691, 0.6609, 0.0002], ["Cr", "1a", 0.3356, 0.3306, 0.0006]], "relaxed_in": "r²SCAN", "starting_structure": "a calculated one from the Alexandria database"}, "ground_state": {"method": "r²SCAN", "program": "dft", "energy_above_hull_meV_per_atom": 56}, "notes_on_the_results": {"notes": ["By their coarse meshes of k-points, the list's energies can be several meV off.", "Spins are opposed in all of the Cr–Cr pairs at 2.73 Å. The spins form alternating (1 0 −1) layers, 2.7 Å apart.", "This is the lowest state found from 16 collinear starts. The list's distances and energies, per Cr, are from rougher runs with fewer k-points, on the structure relaxed from parallel spins. With the two compared states relaxed and with the full k-points, this state lies 48 meV per Cr below the state without moments."]}}